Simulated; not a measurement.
{"formula": "KTi(SO4)2·H2O", "space_group": "P2_1/m", "property": "band gap", "method": {"name": "HSE06, without phonons or spin–orbit coupling", "program": "dft", "known_error": "In our tests on seven magnetic oxides of Ti or V, HSE06's gap was 0.9 to 2.2 eV wider than the measured one."}, "notes": ["The least direct gap is taken within one spin.", "HSE06's band edges were sought on its k-mesh, at points where the ground state's bands lie at or near their edges, and where its own levels pointed to a narrower gap. So a place that symmetry doesn't fix is usually taken from those bands, and is only rough.", "Excitations within a partly filled d shell can absorb light far below this gap.", "Coordinates of k are in the reciprocal axes of the conventional cell.", "The remaining notes are on the crystal's structure and ground state.", "r²SCAN+U can choose the wrong magnetic order, or give one to a crystal that really has none.", "A U can give moments to a compound with one d electron that really has none, as it does the metal SrVO₃, and VO₂, whose ions really pair."], "caution": "The crystal's structure or ground state is in some doubt; see the notes after the results.", "values": {"band_gap_eV": 3.18, "gap_type": "indirect", "valence_top_at": "near k = (0.48, 0.43, −0.2)", "conduction_bottom_at": "zone-boundary point k = (0, 0, 0.5)", "least_direct_gap_eV": 3.26, "least_direct_gap_at": "zone-boundary point k = (0, 0, 0.5)", "sizes_of_the_largest_moments_within_atomic_spheres_μB": {"Ti": 0.72}}, "structure": {"cell": {"a": 7.642, "b": 5.292, "c": 9.101, "beta": 101.56}, "sites": [["K", "2e", 0.0722, 0.25, 0.2183], ["Ti", "2e", 0.586, 0.25, 0.2342], ["H", "2e", 0.4775, 0.25, 0.5027], ["H", "2e", 0.6931, 0.25, 0.5363], ["S", "2e", 0.165, 0.25, 0.644], ["S", "2e", 0.6653, 0.25, 0.8854], ["O", "2e", 0.2496, 0.25, 0.514], ["O", "2e", 0.5625, 0.25, 0.0064], ["O", "2e", 0.5854, 0.25, 0.4593], ["O", "2e", 0.8567, 0.25, 0.9383], ["O", "2e", 0.9715, 0.25, 0.6079], ["O", "4f", 0.2267, 0.023, 0.7416], ["O", "4f", 0.3887, 0.523, 0.2116]], "relaxed_in": "r²SCAN+U (U = 1.4 eV on Ti)", "starting_structure": "a measured one from the Crystallography Open Database"}, "ground_state": {"method": "r²SCAN+U", "program": "dft", "energy_above_hull_meV_per_atom": 4, "band_gap_eV": 2.02, "magnetic_order": "ferromagnetic", "kind_of_order_is_decided_in_this_method": false}, "notes_on_the_results": {"notes": ["Both edges belong to the majority spin.", "The remaining notes are on the crystal's structure and ground state.", "The magnetic order is undecided, since the lowest states are too close to rank with confidence.", "The gap depends on the order: in r²SCAN+U and on the same k-points, another state, with opposed spins and no net moment, has a gap that is 0.18 eV wider."]}, "run_times": {"this_property": ["HSE06 single point with band energies (30 atoms, 24 k-points, bands at 7 k-points, spin-polarised): 78 s on 16 vCPUs (AMD EPYC)."]}}